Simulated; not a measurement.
{"step": "NiCp2* → Ni(cyclo[CCHCHCHCH])(Cp)* + H*", "covered_by": "H*, 4 in the cell, or 2.6 a nm²", "abbreviations": {"Cp": "cyclopentadienyl, C5H5"}, "face": "NiSi(111)", "about": "Part of a network of reactions for the thermal atomic layer deposition of NiSi on itself. The slab was cut from the crystal at rev-vdW-DF2's lattice (a = 5.156, b = 3.364, c = 5.600 Å), and is 8.2 Å thick, with its lowest 57% of atoms held and Ni and Si outermost. In rev-vdW-DF2 it had the lowest surface energy, by only 1 to 3%, of 39 endings of 9 low-index faces that aren't polar, each in its smallest cell, at chemical potentials midway between those of the film's equilibria with its two neighbouring solids. In rev-vdW-DF2's tests of this slab with Cl, CO and an adatom, a finer k-mesh than the energies' moved an energy of adsorption by up to 0.01 eV (0.8%), a wider cell (where the site was the same) by 0.009 eV (0.7%), and more held layers by 0.03 eV (2.3%), where the percentages are of those energies' mean size.", "method": "Plane-wave PAW DFT in our DFT code. rev-vdW-DF2 made the structures and vibrations, from starts that learned potentials proposed, and r²SCAN+rVV10, optB88-vdW and RPBE are single points on those structures. optB88-vdW is close kin to rev-vdW-DF2, so their agreement shows little. RPBE has no dispersion, so it binds large fragments too weakly, to the slab and to each other. A star marks what is adsorbed. Energies are electronic, with no zero-point energy unless they say so. PET-MAD ran with D3 dispersion. The slab is Ni56Si64, with its lowest 68 atoms held, in a cell of 1.54 nm² by 27.5 Å, with a dipole correction. Its k-mesh is 2×2 shifted for structures and 3×3 shifted for energies, which are extrapolated from a Gaussian smearing of 0.2 eV. Each energy had a search for lower electronic states. rev-vdW-DF2's also tested for a magnet, and the other methods have spin only where it found one. In a bond or a structure the slab's atoms are marked (s) and the layer's (l), and z is from the slab's highest atom under the layer alone. Atoms count as bonded within 1.22 times the sum of their covalent radii plus 0.1 Å, and hollows of different stacking aren't told apart. Wavenumbers are with the slab held still, so by the reduced mass the stretch of a bond to one of its atoms is too low, by up to about half where that atom is much the lighter. The layer is held still too, so the stretch of a heavy atom's bond to one of its light atoms can be several times too low. The layer's copies are spectators, and whatever the equation names is added to them. Every structure has that same count, which stay whole on the slab but are arranged anew, and its energy is taken against the layer alone, as its own search arranged it, which needn't be the lowest way. What is added can squeeze the spectators into the rest of a small cell, which can cost more than on a wide face at this coverage. Only a metal atom that is added, bare or in a complex, may bond to spectators, and not if one of its ligands is their like. Any other bond to one counts as another species, and so as another step. Whether such a layer would form, or last at a process's temperature, isn't tested here. Each reactant and product is at its lowest found, in a cell of its own with the whole layer. But NiCp2* was sought by landing the free molecule, so a lower form may lie behind a barrier. A path may pass through such a form, and the values still count from the given one.", "the_layer_alone_in_rev-vdW-DF2": {"copies_by_their_bonds": {"H to 1 Si": 4}}, "search": "The learned potential PET-MAD began 18 scans and 40 guesses with the bonds half made, tried tops in 64 further arrangements of the spectators, and refined the lowest. DFT tried 3 of its lowest paths, and a lower one may exist. Moves between sites, of the spectators too, are taken to be faster than the step.", "known_errors": ["Against 15 barriers of small molecules on Ru, Rh, Ir and NiAl, derived from measurements (three are those of functionals that match molecular beams, one of them RPBE), the mean absolute error was 0.41 eV (46% of the mean size) in rev-vdW-DF2, 0.50 (55%) in r²SCAN+rVV10, 0.35 (39%) in optB88-vdW and 0.16 (18%) in RPBE. On average rev-vdW-DF2 put the 7 from the gas 0.56 eV (77%) too low, the 5 splittings on the surface 0.29 eV (31%) too low and the 3 recombinations 0.28 eV (22%) too high. In rev-vdW-DF2, 29 differences between them of over 0.2 eV (0.87 on average) were 58% off, and 86% had the right sign. So rev-vdW-DF2 missed our pass mark (0.2 eV and 25%, with differences under 50% off and 85% right in sign). RPBE met it. Trends between faces are barely tested. No measured case had a halogen, a precursor or a large ligand, or was on Mo or a silicide.", "In all 26 whole reactions that were checked against tabulated enthalpies (of metal halides, carbonyls and RuO₄), all four methods put the way from the gaseous precursor to the film too far uphill, by a mean 1.6 to 1.9 eV a molecule (47% to 57% of the mean size). Their spread doesn't show this error, and how it's shared among the steps is unknown.", "That check is of clean faces. Among spectators only two values were checked, water's binding among O on Ru and CO's barrier to burning among O on Rh (with 0.44 of a layer, against the measured 0.5), and the mean absolute error was 0.18 eV (20% of the mean size) in rev-vdW-DF2, 0.33 (37%) in r²SCAN+rVV10, 0.18 (21%) in optB88-vdW and 0.27 (30%) in RPBE. These are too few for a pass.", "A lower arrangement may exist. A fragment that is no step's reactant has seldom had such a start.", "Of 161 random states and tops on covered faces, a search twice as long from another seed found one lower by over 0.1 eV for 29 (18%), by 1.12 eV at most, and only a higher one for 25. It found one for 1 of the 2 that had none.", "In 14 random cases with no spin in the narrower cells, VASP's r²SCAN+rVV10 gave the saddles' heights over their two ends within 0.008 eV of this program's on average (1.0% of their mean size), and 0.04 eV at worst."], "outcome": "The top is a saddle that was converged on DFT's forces, with a negative curvature along its mode. DFT relaxations from its two sides gave the structures before and after it. Those could stop at 0.05 eV/Å, so either may be a shelf and no true minimum.", "top_above_the_reactants_eV": {"covered": {"rev-vdW-DF2": 1.04, "r²SCAN+rVV10": 0.89, "optB88-vdW": 1.0, "RPBE": 1.04, "range": "0.15 eV, 15% of their mean size (0.15 eV without RPBE)"}, "clean": {"rev-vdW-DF2": 0.97, "r²SCAN+rVV10": 0.92, "optB88-vdW": 0.99, "RPBE": 1.13}}, "top_above_the_free_molecule_eV": {"covered": {"rev-vdW-DF2": -0.5, "r²SCAN+rVV10": -0.48, "optB88-vdW": -0.55, "RPBE": 0.79, "range": "1.34 eV, 231% of their mean size (0.07 eV without RPBE)", "signs": "differ, but only by RPBE's"}, "clean": {"rev-vdW-DF2": -0.93, "r²SCAN+rVV10": -0.85, "optB88-vdW": -0.92, "RPBE": 0.46}}, "rise_of_the_top_from_the_clean_face_eV": {"rev-vdW-DF2": 0.43, "r²SCAN+rVV10": 0.37, "optB88-vdW": 0.36, "RPBE": 0.34, "range": "0.09 eV, 24% of their mean size (0.07 eV without RPBE)", "signs": "agree"}, "rates": {"about": "By transition-state theory, at kT/h over the highest in free energy of the top and the two sides, with no tunnelling, diffusion or count of equivalent paths. Where two fragments meet, a constant is per site, and is to be multiplied by both coverages. The adsorbate's atoms vibrate harmonically on a rigid slab, with imaginary modes and those under 50 cm⁻¹ raised to that, which understates the entropy of what is loosely bound. They leave out the layer's own vibrations and the entropy of its arrangements. The products apart have no energy here, so no rise to them is counted.", "°C": [200, 300, 400], "forward": {"rev-vdW-DF2_zero_point_change_to_the_top_eV": -0.2, "rev-vdW-DF2_prefactor_over_the_top_at_300_°C_per_s": "3.3e+13", "log10_rate_constant_per_s": {"rev-vdW-DF2": [4.4, 6.1, 7.3], "r²SCAN+rVV10": [6.0, 7.4, 8.4], "optB88-vdW": [4.8, 6.4, 7.6], "RPBE": [4.4, 6.1, 7.3], "range": [1.6, 1.3, 1.1], "range_without_RPBE": [1.6, 1.3, 1.1]}}, "from_the_gas": {"about": "Of an ideal gas that is trapped at every collision, and then either leaves or takes this step, on 15 sites a nm². It assumes a free way to where the path begins, which may be a ready hole in the layer, so the real chance may be orders of magnitude lower.", "collisions_per_site_and_s_at_10_Pa": [5900.0, 5300.0, 4900.0], "log10_chance_per_collision_if_the_way_in_is_free": {"rev-vdW-DF2": [0.0, -0.2, -0.5], "r²SCAN+rVV10": [0.0, -0.2, -0.6], "optB88-vdW": [0.0, -0.1, -0.3], "RPBE": [-12.5, -11.1, -10.1], "range": [12.5, 11.0, 9.8], "range_without_RPBE": [0.0, 0.1, 0.3]}}}, "in_rev-vdW-DF2": {"apart": {"NiCp2*": "C to 1 Si (×2)", "H*": "H to 1 Si"}, "along_the_path": {"before": {"eV_against_the_top_on_the_structures_mesh": -0.38, "parting_C14–H15_Å": 1.13, "bonded": "C to 1 Si"}, "top": {"eV_against_the_top_on_the_structures_mesh": 0.0, "parting_C14–H15_Å": 1.55, "bonded": "C to 1 Si; H to 1 Si"}, "after": {"eV_against_the_top_on_the_structures_mesh": -0.35, "parting_C14–H15_Å": 2.54, "bonded": "C to 1 Si; H to 1 Si"}}, "at_the_top": {"bonds_to_the_slab_Å": {"C14–Si(s)": [1.91], "H15–Si(s)": [1.68]}, "own_bonds_Å": {"Ni1–C2": 2.17, "Ni1–C4": 2.15, "C2–C4": 1.43, "Ni1–C6": 2.13, "C4–C6": 1.43, "Ni1–C8": 2.12, "C6–C8": 1.43, "Ni1–C10": 2.15, "C2–C10": 1.43, "C8–C10": 1.43, "Ni1–C12": 2.18, "C12–C14": 1.46, "Ni1–C16": 2.16, "C14–C16": 1.46, "Ni1–C18": 2.06, "C16–C18": 1.42, "Ni1–C20": 2.07, "C12–C20": 1.41, "C18–C20": 1.44}, "bader_charge_e": -0.67, "bader_charges_e": {"Ni1": 0.67, "C2": -0.1, "C4": -0.1, "C6": -0.11, "C8": -0.11, "C10": -0.1, "C12": -0.1, "C14": -0.66, "C16": -0.1, "C18": -0.1, "C20": -0.1}, "work_function_eV": {"the_layer_alone": 4.91, "with_it": 3.85}, "moment_of_the_cell_μB": 1.08, "wavenumbers_cm-1": "852i 38 46 58 63 75 121 131 203 226 235 253 259 269 352 405 496 534 573 593 728 768 774 781 787 790 797 802 816 825 856 869 877 883 995 997 997 1024 1025 1032 1033 1112 1115 1119 1128 1244 1248 1306 1313 1331 1383 1391 1408 1411 3108 3119 3120 3128 3132 3138 3144 3146 3156", "to_the_nearest_spectators_Å": ["H7–H(l) 3.91", "H9–H(l) 3.93", "C6–H(l) 4.92"], "structure_Å": "Ni1 0.00 0.00 3.59; C2 1.07 -0.79 5.30; H3 0.74 -0.70 6.33; C4 1.90 0.12 4.59; H5 2.32 1.05 4.98; C6 2.07 -0.36 3.26; H7 2.63 0.12 2.46; C8 1.34 -1.58 3.14; H9 1.27 -2.20 2.25; C10 0.72 -1.85 4.40; H11 0.08 -2.70 4.63; C12 -0.71 1.73 2.46; H13 -0.06 2.49 2.02; C14 -1.34 0.64 1.73; H15 -2.55 1.35 1.07; C16 -1.99 -0.16 2.77; H17 -2.50 -1.10 2.58; C18 -1.95 0.54 4.00; H19 -2.43 0.23 4.92; C20 -1.14 1.71 3.81; H21 -0.91 2.46 4.57; Si(s) -0.81 0.01 0.00; Si(s) -3.61 1.63 -0.21; H(l) 4.75 3.25 1.45; H(l) 0.13 -5.88 1.47; H(l) 5.93 -2.81 1.44"}}, "doubts": ["The barrier to getting through the layer from the gas has no estimate here, and may be what limits this step."], "run_times": ["a search for a fragment's layers with the learned potential PET-MAD (157 atoms): 5,716 s on 16 vCPUs (Intel Xeon).", "anneals by molecular dynamics, and relaxations with a learned potential, and not DFT (124 atoms): 100 s on one shared H100.", "relaxations with a learned potential, and not DFT (124 atoms): 1 s on one shared H100.", "rev-vdW-DF2 relaxation of a slab in our DFT code, 4 runs (124 atoms): 77 to 171 s each on 16 vCPUs (AMD EPYC, Intel Xeon).", "rev-vdW-DF2 single point on a slab in our DFT code, with a search for lower electronic states, 3 runs (124 atoms): 57 to 465 s each on 16 vCPUs (AMD EPYC, Intel Xeon).", "a search for a fragment's poses with the learned potential PET-MAD (141 atoms): 1,757 s on 16 vCPUs (AMD EPYC).", "a search for a step's saddles with the learned potential PET-MAD, 2 runs (141 to 145 atoms): 1,980 to 2,102 s each on 16 vCPUs (AMD EPYC).", "a search for a fragment's poses among spectators with the learned potential PET-MAD (145 atoms): 348 s on 16 vCPUs (Intel Xeon).", "rev-vdW-DF2 search for a saddle and its ends in our DFT code, with the learned potential PET-MAD choosing the steps (145 atoms): 4,861 s on 16 vCPUs (Intel Xeon).", "r²SCAN+rVV10 single point on a slab in our DFT code, with a search for lower electronic states (124 atoms): 301 s on 16 vCPUs (Intel Xeon).", "optB88-vdW single point on a slab in our DFT code, with a search for lower electronic states (124 atoms): 85 s on 16 vCPUs (AMD EPYC).", "RPBE single point on a slab in our DFT code, with a search for lower electronic states (124 atoms): 105 s on 16 vCPUs (Intel Xeon).", "rev-vdW-DF2 single point on a slab in our DFT code, with a search for lower electronic states (145 atoms): 442 s on 32 vCPUs (AMD EPYC).", "r²SCAN+rVV10 single point on a slab in our DFT code, with a search for lower electronic states (145 atoms): 313 s on 32 vCPUs (AMD EPYC).", "optB88-vdW single point on a slab in our DFT code, with a search for lower electronic states (145 atoms): 247 s on 32 vCPUs (AMD EPYC).", "RPBE single point on a slab in our DFT code, with a search for lower electronic states (145 atoms): 188 s on 32 vCPUs (AMD EPYC).", "rev-vdW-DF2 force constants of an adsorbate by finite differences in our DFT code, 4 runs (145 atoms): 1,685 to 3,298 s each on 16 vCPUs (AMD EPYC, Intel Xeon)."]}